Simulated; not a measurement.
{"formula": "K2TiHF7", "space_group": "P2_1/m", "property": "relaxed structure and formation energy", "method": {"name": "r²SCAN", "program": "dft", "known_error": "On oxides and halides in our tests, it missed measured formation enthalpies by 0.07 eV per atom and volumes by 1% on average. Its competing phases and elements may have used one too. Put on one zero, their energies agreed within 0.13 meV per atom in nine of ten, but about one magnetic run in fifty ended in another state."}, "notes": ["The hull is built from a list of measured and predicted phases of these elements, in the same method. Most of those were relaxed by a learned potential and then loosely by DFT, which in a few left the potential's cell as it was.", "In our tests the cohesive energies of 22 transition metals missed by 0.4 eV per atom on average, and a compound carries its elements' errors in proportion.", "A label such as K1 counts that element's sites, in the structure's order.", "The formation energy is relative to bcc K, ω-Ti (lower in r²SCAN than its usual form), H₂ molecules and F₂ molecules.", "Our list of phases has no other structure of this formula, so none was compared.", "The gap of a halide in r²SCAN is typically 25 to 35% too narrow, by our tests."], "values": {"formation_energy_eV_per_atom": -3.199, "energy_above_hull_meV_per_atom": 0, "cohesive_energy_eV_per_atom": 4.55, "band_gap_eV": 5.54, "gap_is_direct": true, "least_direct_gap_eV": 5.54, "density_g_per_cm3": 2.71, "volume_Å3_per_atom": 14.51, "magnetic_order": "none", "dimensions_of_bonding": 3, "is_polar": false, "nearest_neighbours_Å": {"H–F": 0.96, "Ti–F": 1.86, "K–F": 2.67}, "neighbours": {"K1": "9 F at 2.67 to 3.14 Å", "K2": "11 F at 2.76 to 2.95 Å [1 more F at 3.43 Å]", "Ti": "6 F (2 at 1.86, 3 at 1.88 and 1 at 1.90 Å) [TiF₆ octahedron]", "H": "1 F at 0.96 Å, facing 1 F at 1.52 Å (F–H···F 171°)", "F1": "1 Ti at 1.88 Å and 4 K (1 at 2.82, 1 at 2.90 and 2 at 2.95 Å)", "F2": "1 H at 1.52 Å (bonded to another atom), 1 Ti at 1.90 Å and 1 K at 2.72 Å", "F3": "1 H at 0.96 Å and 3 K (1 at 2.69 and 2 at 3.14 Å)", "F4 and F5": "1 Ti at 1.86 to 1.88 Å and 3 K at 2.67 to 2.89 Å"}, "shortest_distances_of_other_pairs_Å": {"K–Ti": 3.53}, "lowest_mixture_of_other_formulas": [{"formula": "K2TiH2F8", "space_group": "P2_1/c", "share_of_atoms": 0.591, "formation_energy_eV_per_atom": -2.963, "structure_is_by_analogy": true}, {"formula": "K2TiF6", "space_group": "P-3m1", "share_of_atoms": 0.409, "formation_energy_eV_per_atom": -3.534, "structure_is_from": "the Materials Project"}], "energy_above_that_mixture_meV_per_atom": -2}, "structure": {"cell": {"a": 6.247, "b": 5.897, "c": 8.795, "beta": 99.77}, "sites": [["K", "2e", 0.1785, 0.25, 0.166], ["K", "2e", 0.7658, 0.25, 0.5098], ["Ti", "2e", 0.3046, 0.25, 0.7137], ["H", "2e", 0.656, 0.25, 0.957], ["F", "2e", 0.2138, 0.25, 0.4993], ["F", "2e", 0.4091, 0.25, 0.93], ["F", "2e", 0.8097, 0.25, 0.9565], ["F", "4f", 0.0989, 0.027, 0.727], ["F", "4f", 0.4908, 0.5267, 0.312]], "relaxed_in": "r²SCAN", "before_relaxation": {"source": "a calculated one from the Materials Project", "space_group": "P2_1/m", "cell": {"a": 6.189, "b": 6.173, "c": 9.186, "beta": 99.97}, "sites": [["K", "2e", 0.1813, 0.25, 0.1734], ["K", "2e", 0.7565, 0.25, 0.5041], ["Ti", "2e", 0.3027, 0.25, 0.7144], ["H", "2e", 0.6558, 0.25, 0.9668], ["F", "2e", 0.2183, 0.25, 0.5057], ["F", "2e", 0.4062, 0.25, 0.9243], ["F", "2e", 0.816, 0.25, 0.9768], ["F", "4f", 0.0913, 0.0347, 0.7214], ["F", "4f", 0.4874, 0.5335, 0.3083]]}}, "notes_on_the_results": {"notes": ["DFT reaches this structure both by itself and after a learned potential has taken the relaxation's first steps. No distortion of lower symmetry was looked for, except any that an order of spins or orbitals brings, so the crystal may be unstable against one.", "No moments survive from a start with parallel spins.", "The band gap is direct, at the zone-boundary point k = (0, 0, 0.5). The conduction bands are as low at the zone-boundary point k = (0.5, 0.5, 0), to within 0.01 eV. Here k is in the reciprocal axes of the conventional cell."]}, "run_times": {"relaxation_and_ground_state": ["r²SCAN single point, 2 runs (22 atoms, spin-polarised): 15 s (36 k-points) and 25 s (24 k-points) on 4 vCPUs.", "r²SCAN single point (22 atoms, 120 k-points): 11 s on 16 vCPUs (AMD EPYC).", "r²SCAN relaxation, 2 runs (22 atoms): 9 s (24 k-points, 5 steps) and 10 s (36 k-points, 7 steps) on 16 vCPUs (AMD EPYC).", "r²SCAN single point with band energies, 2 runs (22 atoms, 36 k-points): 11 s (bands at 92 k-points) and 12 s (bands at 57 k-points) on 16 vCPUs (AMD EPYC).", "Together these used 17 vCPU-minutes."]}}